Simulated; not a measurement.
{"formula": "HfZrFeCu", "space_group": "F-43m", "property": "magnetic ground state among collinear orders", "method": {"name": "r²SCAN", "program": "dft", "known_error": "On metals of V to Ni other than oxides and halides in our tests, it told rightly whether a magnet has a net moment or is an antiferromagnet in 82 of 96, made strong magnets' net moments 14% too large on average, and gave moments to 13 of 22 that have no magnetic order. Its competing phases and elements may have used any of our builds. Put on one zero, their energies agreed within 0.13 meV per atom in nine of ten, but about one magnetic run in fifty ended in another state."}, "notes": ["The moments are spins alone, and a site's is that within a sphere whose radius is about 0.4 of its atom's shortest bond.", "The values with spin–orbit coupling rest on a further run, with no atom moved and the spins started along c. All the others leave it out.", "Moments that are too large can reverse the polarisation's sign, as they do in iron.", "r²SCAN puts the magnetic metals Cr, Fe and Co too low in energy beside many of their compounds, so one that has been made can seem unstable, most of all where that element is among its competing phases.", "In our tests r²SCAN made most magnetic metals' net moments too large, a few by over half. A weak moment can be several times too large, and even a large one may not be real."], "caution": "Some of these results are doubtful; see the notes after them.", "structure": {"cell": {"a": 6.426}, "sites": [["Hf", "4a", 0, 0, 0], ["Zr", "4b", 0.5, 0.5, 0.5], ["Fe", "4c", 0.25, 0.25, 0.25], ["Cu", "4d", 0.75, 0.75, 0.75]], "relaxed_in": "r²SCAN", "starting_structure": "a calculated one from the Alexandria database"}, "values": {"magnetic_order": "ferrimagnetic", "kind_of_order_is_decided_in_this_method": true, "net_moment_μB_per_formula_unit": 0.31, "magnetisation_T": 0.055, "site_moments_μB": {"Hf": -0.31, "Zr": -0.36, "Fe": 1.66, "Cu": -0.07}, "spin_polarisation_at_fermi_level_percent": -2, "with_spin_orbit": {"sizes_of_spin_moments_μB": {"Hf": 0.31, "Zr": 0.35, "Fe": 1.66}, "net_spin_moment_μB_per_formula_unit": 0.34}, "without_it_on_the_same_k_points": {"sizes_of_spin_moments_μB": {"Hf": 0.31, "Zr": 0.35, "Fe": 1.66}, "net_spin_moment_μB_per_formula_unit": 0.33}, "list_of_orders": [{"order": "parallel spins on Fe", "energy_meV_per_magnetic_atom": 0}, {"order": "spins opposed in 1/4 of the Fe–Fe pairs at 4.54 Å and half at 6.43 Å", "energy_meV_per_magnetic_atom": 39}, {"order": "spins opposed in 2/3 of the Fe–Fe pairs at 4.54 Å and none at 6.43 Å", "energy_meV_per_magnetic_atom": 77}, {"order": "spins opposed in 2/3 of the Fe–Fe pairs at 4.54 Å and 1/3 at 6.43 Å", "energy_meV_per_magnetic_atom": 95}]}, "ground_state": {"method": "r²SCAN", "program": "dft", "energy_above_hull_meV_per_atom": 97}, "notes_on_the_results": {"notes": ["By their coarse meshes of k-points, the list's energies can be several meV off.", "The polarisation is averaged over about 0.1 eV, and is negative since it favours the minority spin.", "The sites' moments are largely cancelled by an opposed spin that is spread over the other atoms and between them.", "This is the lowest state found from ten collinear starts. The list's distances and energies, per Fe, are from rougher runs with fewer k-points, on the structure relaxed from parallel spins. With the two compared states relaxed and with the full k-points, the best other state of short period whose large spins aren't parallel (spins opposed in 2/3 of the pairs at 4.54 Å and none at 6.43 Å) lies 80 meV per Fe higher. An order that turns over less often, as with two layers up and two down, or unevenly, as with one spin in four, lies closer to parallel spins, at +36 meV per Fe with the full k-points, but isn't counted as the best other state. The list leaves out further states, from +113 up."]}}